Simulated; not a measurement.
{"formula": "BaAg2AsTe4", "space_group": "I222", "property": "relaxed structure and formation energy", "method": {"name": "r²SCAN+rVV10", "program": "dft"}, "notes": ["A learned potential took the relaxation's first steps, and DFT finished it. No distortion of lower symmetry was looked for, except any that an order of spins or orbitals brings, so the crystal may be unstable against one.", "The values with spin–orbit coupling rest on a further run, with no atom moved. All the others leave it out.", "The hull is built from a list of measured and predicted phases of these elements, in the same method. Most of those were relaxed by a learned potential and then loosely by DFT, which in a few left the potential's cell as it was.", "In our tests the cohesive energies of 22 transition metals missed by 0.4 eV per atom on average, and a compound carries its elements' errors in proportion.", "The states at the Fermi level are averaged over about 0.1 eV.", "Our list of phases has no other structure of this formula, so none was compared."], "values": {"formation_energy_eV_per_atom": -0.483, "energy_above_hull_meV_per_atom": 97, "cohesive_energy_eV_per_atom": 3.19, "band_gap_eV": 0.0, "states_at_fermi_level_per_eV_per_atom": 0.42, "unenhanced_sommerfeld_coefficient_mJ_per_K2_per_mol_of_atoms": 0.99, "density_g_per_cm3": 6.08, "volume_Å3_per_atom": 32.04, "magnetic_order": "none", "formation_energy_with_spin_orbit_eV_per_atom": -0.479, "band_gap_with_spin_orbit_eV": 0.0, "states_at_fermi_level_with_spin_orbit_per_eV_per_atom": 0.43, "dimensions_of_bonding": 3, "is_polar": false, "nearest_neighbours_Å": {"As–Te": 2.69, "Ag–Te": 2.73, "Ba–Te": 3.57}, "neighbours": {"Ag": "4 Te (2 at 2.73 and 2 at 3.10 Å) and 1 Ag at 2.94 Å [AgTe₄, with angles of 87, 92, 129 and 177°]", "Ba": "8 Te at 3.57 Å [BaTe₈ triangular dodecahedron]", "As": "4 Te at 2.69 Å", "Te": "1 As at 2.69 Å, 2 Ag at 2.73 and 3.10 Å and 2 Ba at 3.57 Å"}, "lowest_mixture_of_other_formulas": [{"formula": "Ba3Ag2Te6", "space_group": "Imm2", "share_of_atoms": 0.458, "formation_energy_eV_per_atom": -1.217, "structure_is_from": "our own calculations"}, {"formula": "As2Te3", "space_group": "C2/m", "share_of_atoms": 0.278, "formation_energy_eV_per_atom": -0.007, "structure_is_from": "the Materials Project"}, {"formula": "Ag2Te", "space_group": "P2_1/c", "share_of_atoms": 0.25, "formation_energy_eV_per_atom": -0.081, "structure_is_from": "the Materials Project"}, {"formula": "As", "share_of_atoms": 0.014}], "energy_above_that_mixture_meV_per_atom": 97}, "structure": {"cell": {"a": 7.488, "b": 7.873, "c": 8.696}, "sites": [["Ag", "4i", 0, 0, 0.3311], ["Ba", "2b", 0.5, 0, 0], ["As", "2d", 0, 0.5, 0], ["Te", "8k", 0.2037, 0.2975, 0.1771]], "relaxed_in": "r²SCAN+rVV10", "before_relaxation": {"source": "a calculated one from the Alexandria database", "space_group": "I222", "cell": {"a": 7.521, "b": 8.035, "c": 8.913}, "sites": [["Ag", "4i", 0, 0, 0.3282], ["Ba", "2b", 0.5, 0, 0], ["As", "2d", 0, 0.5, 0], ["Te", "8k", 0.2035, 0.3007, 0.1777]]}}, "notes_on_the_results": {"notes": ["The formation energy is relative to fcc Ag, bcc Ba, grey As and trigonal Te.", "No lower state came from starting with parallel spins."], "on_the_method": {"known_error": "On compounds with a large volume per atom in our tests, it missed measured formation enthalpies by 0.06 eV per atom and volumes by 1.7% on average. Its competing phases and elements may have used any of our builds. Put on one zero, their energies agreed within 0.13 meV per atom in nine of ten, but about one magnetic run in fifty ended in another state."}}, "run_times": {"relaxation_and_ground_state": ["The learned potential PET-MAD, first guess at the structure, which DFT may not use (8 atoms): 11 s on 4 vCPUs (AMD EPYC).", "r²SCAN+rVV10 single point, 4 runs (8 atoms): from 18 s (45 k-points, spin-polarised) to 34 s (5×5×5 k-mesh, spin-polarised, light settings) on 4 vCPUs, summing to 89 s.", "r²SCAN+rVV10 single point (8 atoms, 7×7×7 k-mesh): 10 s on 16 vCPUs (AMD EPYC).", "r²SCAN+rVV10 relaxation (8 atoms, 192 k-points, 6 steps): 18 s on 16 vCPUs (AMD EPYC).", "r²SCAN+rVV10 single point with band energies (8 atoms, 192 k-points, bands at 145 k-points): 13 s on 16 vCPUs (AMD EPYC).", "r²SCAN+rVV10 single point with density of states (8 atoms, 96 k-points, 768-point k-mesh for the density of states): 9 s on 16 vCPUs (AMD EPYC).", "r²SCAN+rVV10+SOC single point with density of states (8 atoms, 96 k-points, 768-point k-mesh for the density of states): 65 s on 16 vCPUs (AMD EPYC).", "Together these used 37 vCPU-minutes."]}}